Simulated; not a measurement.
{"step": "CH3NH2* → CH3NH* + H*", "face": "β-Mo₂N(001)", "about": "Part of a network of reactions for the thermal atomic layer deposition of Mo2N on itself. The slab was cut from the crystal at rev-vdW-DF2's lattice (a = 4.244, c = 7.987 Å), and is 10.3 Å thick, with its lowest 67% of atoms held and Mo and N outermost. In rev-vdW-DF2 it had the lowest surface energy of 12 endings with the film's own formula, of 8 low-index faces that aren't polar, each in its smallest cell. In rev-vdW-DF2's tests of this slab with Cl, CO and an adatom, a finer k-mesh than the energies' moved an energy of adsorption by up to 0.03 eV (1.3%), a wider cell (where the site was the same) by 0.01 eV (0.4%), and more held layers by 0.01 eV (0.6%), where the percentages are of those energies' mean size. In rev-vdW-DF2 3.5% of the bulk crystal's phonon modes are imaginary, down to 125i cm⁻¹, so it may distort, though this slab didn't. By that functional's static energies this ending would take up more N wherever the film is stable, so a lone fragment here binds to a face that would probably be partly covered. Vibrations are taken on a rigid slab, so by the reduced mass the stretch of a bond to one of its N, other than H's, can be a quarter or more too low. The film is taken to be this form of the crystal, though it may grow in another, or be amorphous.", "method": "Plane-wave PAW DFT in our DFT code. rev-vdW-DF2 made the structures and vibrations, from starts that learned potentials proposed, and r²SCAN+rVV10, optB88-vdW and RPBE are single points on those structures. optB88-vdW is close kin to rev-vdW-DF2, so their agreement shows little, and RPBE has no dispersion, so it binds large fragments too weakly. A star marks what is adsorbed. Each fragment is alone in its cell on a clean face, where a film that grows is crowded and rough. Energies are electronic, with no zero-point energy unless they say so. The slab is Mo72N36, with its lowest 72 atoms held, in a cell of 1.08 nm² by 27.5 Å, with a dipole correction. Its k-mesh is 2×2 shifted for structures and 3×3 shifted for energies, which are extrapolated from a Gaussian smearing of 0.2 eV. Each energy had a search for lower electronic states. rev-vdW-DF2's also tested for a magnet, and the other methods have spin only where it found one. Wavenumbers are with the slab held still, so by the reduced mass the stretch of a bond to one of its atoms is too low, by up to about half where that atom is much the lighter. Reactants and products are each at their lowest found, and apart, from runs that aren't among those timed here. Free molecules and solids were relaxed in rev-vdW-DF2 too, in cells and meshes of their own, and each method has one cutoff for them and the slab. Atoms count as bonded within 1.22 times the sum of their covalent radii plus 0.1 Å, and hollows of different stacking aren't told apart.", "search": "The learned potential PET-MAD began 18 scans and 40 guesses with the bonds half made, and refined the lowest, which it also tried at 24 other places. Another learned potential climbed from 32 copies of the lowest tops. DFT tried 4 of the lowest paths, and a lower one may exist. Moves between sites and conformers are taken to be faster than the step. One calculator jumped between all these structures, which is the likely cause of any warning on its trajectory's energy.", "known_errors": ["Against 15 barriers of small molecules on Ru, Rh, Ir and NiAl, derived from measurements (three are those of functionals that match molecular beams, one of them RPBE), the mean absolute error was 0.41 eV (46% of the mean size) in rev-vdW-DF2, 0.50 (55%) in r²SCAN+rVV10, 0.35 (39%) in optB88-vdW and 0.16 (18%) in RPBE. On average rev-vdW-DF2 put the 7 from the gas 0.56 eV (77%) too low, the 5 splittings on the surface 0.29 eV (31%) too low and the 3 recombinations 0.28 eV (22%) too high. In rev-vdW-DF2, 29 differences between them of over 0.2 eV (0.87 on average) were 58% off, and 86% had the right sign. So rev-vdW-DF2 missed our pass mark (0.2 eV and 25%, with differences under 50% off and 85% right in sign). RPBE met it. Trends between faces are barely tested. No measured case had a halogen, a precursor or a large ligand, or was on Mo or a silicide.", "A random 162 steps were searched again on PET-MAD alone, about three times as hard and from another seed. In rev-vdW-DF2 its top was over 0.1 eV lower (about 14% of a typical barrier) in 24, and that much higher in 11. Only 10 of the lower ones were converged saddles that lead to the products, and those were at most 0.5 eV lower.", "As a test of the program alone, VASP made r²SCAN+rVV10 single points on the same structures for 1099 steps of smaller fragments without spin. Its barriers differed from our DFT code's by a mean 0.004 eV (0.6% of their mean size), and by at most 0.03."], "outcome": "The top is a saddle that was converged on DFT's forces, with a negative curvature along its mode. DFT relaxations from its two sides gave the structures before and after it. Those could stop at 0.05 eV/Å, so either may be a shelf and no true minimum.", "top_above_the_reactants_eV": {"rev-vdW-DF2": 1.04, "r²SCAN+rVV10": 1.09, "optB88-vdW": 1.09, "RPBE": 1.23, "range": "0.19 eV, 17% of their mean size (0.05 eV without RPBE)"}, "top_above_the_free_molecule_eV": {"rev-vdW-DF2": -0.44, "r²SCAN+rVV10": -0.48, "optB88-vdW": -0.42, "RPBE": 0.49, "range": "0.97 eV, 212% of their mean size (0.06 eV without RPBE)", "signs": "differ, but only by RPBE's"}, "reaction_energy_eV": {"rev-vdW-DF2": -0.21, "r²SCAN+rVV10": -0.22, "optB88-vdW": -0.15, "RPBE": 0.03, "range": "0.25 eV, 164% of their mean size (0.07 eV without RPBE)", "signs": "too near zero to tell"}, "rates": {"about": "By transition-state theory, at kT/h over the highest in free energy of the top and the two sides, with no tunnelling, diffusion or count of equivalent paths. Where two fragments meet, a constant is per site, and is to be multiplied by both coverages. The adsorbate's atoms vibrate harmonically on a rigid slab, with imaginary modes and those under 50 cm⁻¹ raised to that, which understates the entropy of what is loosely bound.", "°C": [200, 300, 400], "forward": {"rev-vdW-DF2_zero_point_change_to_the_top_eV": -0.26, "rev-vdW-DF2_prefactor_over_the_top_at_300_°C_per_s": "3.9e+12", "log10_rate_constant_per_s": {"rev-vdW-DF2": [4.2, 5.8, 6.8], "r²SCAN+rVV10": [3.7, 5.3, 6.5], "optB88-vdW": [3.7, 5.3, 6.5], "RPBE": [2.2, 4.1, 5.4], "range": [2.0, 1.7, 1.4], "range_without_RPBE": [0.5, 0.5, 0.3]}}, "backward": {"rev-vdW-DF2_zero_point_change_to_the_top_eV": -0.03, "rev-vdW-DF2_prefactor_over_the_top_at_300_°C_per_s": "1.2e+13", "log10_rate_constant_per_s": {"rev-vdW-DF2": [0.1, 2.4, 4.0], "r²SCAN+rVV10": [-0.5, 1.9, 3.6], "optB88-vdW": [0.2, 2.5, 4.1], "RPBE": [0.6, 2.8, 4.4], "range": [1.1, 0.9, 0.8], "range_without_RPBE": [0.7, 0.6, 0.5]}}, "from_the_gas": {"about": "Of an ideal gas that is trapped at every collision, and then either leaves or takes this step, on 15 sites a nm².", "collisions_per_site_and_s_at_10_Pa": [14000.0, 13000.0, 12000.0], "log10_chance_per_collision": {"rev-vdW-DF2": [0.0, 0.0, -0.1], "r²SCAN+rVV10": [0.0, 0.0, -0.1], "optB88-vdW": [0.0, 0.0, -0.1], "RPBE": [-7.6, -6.9, -6.3], "range": [7.6, 6.9, 6.2], "range_without_RPBE": [0.0, 0.0, 0.0]}}}, "in_rev-vdW-DF2": {"apart": {"CH3NH2*": "N to 1 Mo", "CH3NH*": "N to 2 Mo", "H*": "H to 4 Mo"}, "along_the_path": {"before": {"eV_against_the_top_on_the_structures_mesh": -1.04, "parting_N5–H7_Å": 1.03, "bonded": "N to 1 Mo"}, "top": {"eV_against_the_top_on_the_structures_mesh": 0.0, "parting_N5–H7_Å": 1.48, "bonded": "N to 1 Mo; H to 1 Mo"}, "after": {"eV_against_the_top_on_the_structures_mesh": -0.92, "parting_N5–H7_Å": 3.2, "bonded": "N to 1 Mo; H to 2 Mo"}}, "at_the_top": {"bonds_to_the_slab_Å": {"N5–Mo(s)": [2.14], "H7–Mo(s)": [2.1]}, "own_bonds_Å": {"C1–H2": 1.1, "C1–H3": 1.12, "C1–H4": 1.1, "C1–N5": 1.46, "N5–H6": 1.02}, "bader_charge_e": -0.41, "bader_charges_e": {"C1": 0.34, "H2": 0.02, "H3": -0.04, "H4": 0.01, "N5": -1.05, "H6": 0.35, "H7": -0.04}, "work_function_eV": {"clean": 4.15, "with_it": 3.75}, "d_band_centre_of_the_bonded_atoms_when_clean_eV": -0.3, "largest_move_of_a_slab_atom_Å": 0.11, "wavenumbers_cm-1": "1332i 98 113 189 221 272 413 557 794 978 1022 1038 1093 1285 1374 1403 1430 2732 2938 2989 3377", "structure_Å": "C1 0.00 0.00 2.55; H2 -1.05 0.19 2.81; H3 0.02 -0.98 2.01; H4 0.59 -0.15 3.47; N5 0.55 1.04 1.70; H6 1.00 1.79 2.24; H7 1.63 0.34 0.97; Mo(s) -0.23 1.61 -0.21; Mo(s) 2.72 1.59 -0.34"}}, "notes": ["No barrier was sought between the gas and its adsorbed state."], "run_times": ["a search for a fragment's poses with the learned potential PET-MAD (115 atoms): 300 s on 16 vCPUs (Intel Xeon).", "a search for a step's saddles with the learned potential PET-MAD (115 atoms): 1,675 s on 16 vCPUs (AMD EPYC).", "rev-vdW-DF2 search for a saddle and its ends in our DFT code, with the learned potential PET-MAD choosing the steps, 2 runs (115 atoms): 1,153 to 1,235 s each on 16 vCPUs (AMD EPYC, Intel Xeon).", "rev-vdW-DF2 relaxation of a slab in our DFT code (108 atoms): 56 s on 16 vCPUs (AMD EPYC).", "rev-vdW-DF2 single point on a slab in our DFT code, with a search for lower electronic states, 3 runs (108 to 115 atoms): 31 to 1,487 s each on 16 vCPUs (AMD EPYC, Intel Xeon).", "r²SCAN+rVV10 single point on a slab in our DFT code, with a search for lower electronic states, 2 runs (108 to 115 atoms): 227 to 243 s each on 16 vCPUs (AMD EPYC).", "optB88-vdW single point on a slab in our DFT code, with a search for lower electronic states, 2 runs (108 to 115 atoms): 95 to 230 s each on 16 vCPUs (Intel Xeon).", "RPBE single point on a slab in our DFT code, with a search for lower electronic states, 2 runs (108 to 115 atoms): 78 to 122 s each on 16 vCPUs (AMD EPYC, Intel Xeon).", "searches for saddles and their ends with a learned potential, and not DFT (115 atoms): 20 s on one shared H100.", "rev-vdW-DF2 force constants of an adsorbate by finite differences in our DFT code, 2 runs (115 atoms): 508 to 1,082 s each on 16 vCPUs (Intel Xeon)."]}